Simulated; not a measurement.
{"material": "amorphous B₄₄N₄₁H₈C₇ at 2.928 g/cm³", "nominal_atomic_percent": {"B": 44.0, "C": 7.0, "H": 8.0, "N": 41.0}, "how_its_cells_were_made": "Learned potentials (NEPs) cooled 6 melts of about 106 atoms (starting temperature 4000 K) at 35 to 560 K/ps, at the stated density. Of several coolings of each, the amorphous one of lowest energy was annealed by the learned potential PET-MAD. The amorphous ones were 6 from NEP89. VASP, in r²SCAN+rVV10 without spin, then relaxed each glass's atoms at 0 K. Springs hindered gas molecules from forming while it was hot. The density is an input. So fast a quench leaves far more dangling bonds than a real film has, and the composition may really crystallise or unmix.", "cell": "Number 1 of 6. One cell's values scatter about the glass's.", "atoms_in_the_cell": {"B": 47, "C": 7, "H": 9, "N": 44}, "structure": {"method": "A learned potential's quench, last relaxed in r²SCAN+rVV10 by our DFT code.", "cubic_cell_side_angstrom": 8.839, "positions_angstrom": {"B": [[0.14, 0.64, 3.1], [0.95, 5.56, 1.09], [2.72, 1.26, 6.5], [3.22, 3.6, 6.81], [7.28, 4.46, 4.19], [8.34, 8.55, 0.91], [4.4, 7.0, 0.84], [7.53, 7.08, 3.01], [6.87, 2.58, 2.69], [6.45, 8.18, 4.64], [7.98, 2.17, 1.25], [6.0, 3.82, 0.27], [7.23, 2.04, 4.3], [2.7, 5.54, 6.27], [0.76, 3.29, 3.01], [1.81, 8.64, 4.6], [6.76, 6.78, 8.63], [6.88, 2.86, 6.86], [7.87, 0.9, 7.79], [3.09, 2.09, 3.15], [2.92, 4.36, 3.67], [6.92, 5.32, 6.45], [4.74, 2.08, 7.81], [7.64, 4.76, 1.8], [1.61, 2.49, 8.69], [5.94, 0.36, 0.51], [5.24, 4.23, 2.6], [2.67, 6.3, 2.39], [2.21, 7.25, 6.74], [4.97, 4.86, 5.06], [4.25, 8.0, 5.59], [0.12, 7.37, 4.95], [1.81, 4.8, 7.66], [0.63, 1.53, 5.36], [6.06, 0.09, 6.77], [1.17, 0.29, 8.11], [1.96, 7.84, 0.52], [3.62, 4.43, 0.59], [4.74, 6.99, 3.41], [2.58, 6.42, 4.83], [8.34, 4.37, 8.31], [0.55, 5.35, 3.55], [0.31, 3.89, 5.86], [5.4, 1.76, 2.7], [4.89, 2.16, 5.16], [4.86, 5.62, 7.49], [7.9, 8.62, 5.32]], "C": [[1.55, 1.61, 1.26], [3.45, 8.15, 6.83], [3.75, 0.39, 1.63], [8.33, 2.25, 7.42], [0.19, 6.78, 8.01], [3.46, 8.33, 0.46], [3.99, 8.62, 8.0]], "H": [[8.62, 6.63, 7.01], [4.01, 2.11, 8.72], [3.66, 8.62, 2.52], [7.48, 6.26, 2.05], [3.16, 6.12, 8.26], [1.19, 7.77, 2.88], [6.2, 7.39, 1.64], [7.07, 0.15, 2.46], [2.81, 4.62, 1.47]], "N": [[6.18, 6.14, 7.41], [2.7, 3.75, 8.32], [8.41, 1.13, 4.44], [8.79, 4.08, 4.32], [6.72, 4.24, 2.86], [8.57, 6.51, 3.91], [0.31, 4.71, 2.12], [7.2, 4.66, 0.44], [6.35, 2.39, 5.47], [6.13, 7.34, 3.55], [7.46, 0.03, 6.77], [4.38, 4.46, 3.81], [2.19, 3.2, 3.45], [4.04, 6.6, 2.23], [0.42, 1.97, 2.18], [3.92, 2.24, 6.42], [7.99, 4.47, 6.82], [8.84, 2.94, 8.64], [4.04, 5.83, 8.71], [7.97, 8.5, 2.39], [1.95, 1.02, 5.29], [8.09, 7.26, 0.07], [2.11, 5.6, 3.61], [1.78, 4.3, 6.28], [1.36, 8.67, 3.29], [1.55, 7.4, 5.35], [5.24, 0.49, 7.95], [1.92, 1.38, 7.71], [1.33, 7.63, 7.89], [4.89, 3.96, 1.23], [5.85, 3.07, 7.9], [6.39, 5.06, 5.15], [0.99, 0.23, 0.73], [3.86, 7.16, 4.55], [7.42, 0.85, 0.39], [4.39, 1.84, 3.81], [5.46, 8.64, 5.54], [5.12, 0.9, 1.61], [1.69, 6.69, 1.42], [5.84, 7.49, 0.7], [0.27, 2.5, 6.3], [4.16, 4.89, 6.39], [2.82, 1.47, 1.91], [0.66, 5.4, 8.47]]}}, "density": {"method": "It's an input.", "g_per_cm3": 2.93}, "pressure": {"method": "The static pressure at that density, in r²SCAN+rVV10 by our DFT code.", "known_error": "It was within 1.5 GPa of VASP's in 19 films. It depends on the quench, and isn't a prediction of a deposited film's stress.", "caution": "Some of these results are doubtful; see the notes after them.", "gpa": 10.9, "notes_on_the_results": {"caution": ["At this density the quenched network is strongly compressed, so the values below aren't those of a film that is free of stress."]}}, "thermal_conductivity": {"method": "Calculated by the harmonic theory of Allen and Feldman, in r²SCAN+rVV10 without spin, by our plane-wave PAW DFT code. That relaxed the cell's atoms again at its volume, to 0.003 eV/Å, and found its force constants by perturbation theory, at 500 eV and the k-point (¼, ¼, ¼). They were interpolated to 4×4×4 wavevectors, with the long-ranged forces of the Born charges. A mode's diffusivity sums its couplings to the others by the heat flux, and we gave that sum's delta function a Gaussian's standard deviation of 2.5 meV, which is four spacings of the lower half of the modes. The modes have Bose–Einstein statistics, and the structure is frozen at every temperature. Anharmonicity, the long free paths of sound waves, any electrons' heat and a film's interfaces are left out.", "known_error": "It failed its check, and can read far too low. For 17 films of silicon nitride, silicon and carbon at room temperature, it gave a median 0.7 of the measured value, and 0.4 to 1.0 for eight in ten. It told them apart no better than one constant does. Hydrogenated silicon came out at a third of the measured value, and a bulk diamond-like carbon at under a tenth. Three carbon films read 0.8 to 1.5 at room temperature, and 0.4 to 0.9 at 100 K.", "cautions": ["Some of these results are doubtful; see the notes after them."], "at_300_k_w_per_m_k": 1.99, "along_x_y_and_z_at_300_k_w_per_m_k": [2.16, 1.45, 2.37], "by_temperature_w_per_m_k": {"100 K": 0.449, "150 K": 0.864, "200 K": 1.29, "250 K": 1.67, "300 K": 1.99, "400 K": 2.48, "500 K": 2.81, "600 K": 3.03}, "notes_on_the_results": {"cautions": ["In this cell, halving or doubling the Gaussian changes the value at 100 K by 26%."]}}, "dielectric_response": {"method": "Perturbation theory in r²SCAN+rVV10 by our DFT code, on a shifted 2×2×2 mesh, with the ions' part from the harmonic modes at Γ. One soft mode can dominate that part in a cell.", "known_error": "These weren't checked against measurements, and defect levels in a quenched cell's gap can inflate them. In 16 cells the electronic constant was a median 7% above that of a method in VASP, and the static one 11%.", "electronic_dielectric_constant": 5.4, "static_dielectric_constant": 11.3, "mean_born_charges_e": {"B": 1.9, "C": 0.29, "H": 0.02, "N": -2.08}}, "run_times": ["r²SCAN+rVV10 relaxation, perturbation theory with a field and Allen–Feldman sums in our DFT code (107 atoms): 417 s on 16 vCPUs (AMD EPYC)."]}